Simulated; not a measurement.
{"formula": "Ti3NbO8", "space_group": "Cmc2_1", "property": "a calculation that gave no result", "of": {"calculation": "a fit to the energies of spin orders", "settings": {"transition": "Néel"}}, "method": {"name": "a fit to the energies of spin orders, for the crystal as relaxed in r²SCAN+U (U = 1.4 eV on Ti)", "program": "The DFT code for the ground state"}, "notes": ["The remaining notes are on the crystal's structure and ground state.", "r²SCAN+U can choose the wrong magnetic order, or give one to a crystal that really has none."], "caution": "The crystal's structure or ground state is in some doubt; see the notes after the results.", "structure": {"cell": {"a": 5.932, "b": 10.398, "c": 9.249}, "sites": [["Ti", "4a", 0, 0.1716, 0], ["Ti", "8b", 0.2386, 0.4224, 0.0013], ["Nb", "4a", 0, 0.3232, 0.2812], ["O", "4a", 0, 0.0062, 0.0927], ["O", "4a", 0, 0.1678, 0.388], ["O", "4a", 0, 0.3319, 0.8919], ["O", "4a", 0, 0.4764, 0.131], ["O", "8b", 0.2153, 0.2639, 0.1238], ["O", "8b", 0.2414, 0.4104, 0.3891]], "relaxed_in": "r²SCAN+U (U = 1.4 eV on Ti)", "starting_structure": "a calculated one from the Alexandria database"}, "ground_state": {"method": "r²SCAN+U", "program": "dft", "energy_above_hull_meV_per_atom": 103, "magnetic_order": "antiferromagnetic", "kind_of_order_is_decided_in_this_method": false}, "notes_on_the_results": {"notes": ["The calculation in r²SCAN+U (U = 1.4 eV on Ti) gave no ordering temperature. The couplings were to be fitted to the energies of collinear orders. 13 runs were made, in cells of up to 48 atoms, of which 5 are left out, for moments that changed their sizes or directions. The k-meshes have 40 to 60 points. That leaves too few to fix the couplings, so there are no values. Spins that turn over or change size with their order don't follow a Heisenberg model.", "The remaining notes are on the crystal's structure and ground state.", "The crystal's relaxation began in space group P6_3mc with 24 atoms in the primitive cell, and didn't keep that symmetry.", "Another structure of this formula, one from the Materials Project in space group C2/m, lies 95 meV per atom below the crystal.", "The magnetic order is undecided, since the lowest states are too close to rank with confidence.", "The gap depends on the order: in r²SCAN+U and on the same k-points, another state, with a net moment of 1.0 μB per formula unit, has a gap that is 0.21 eV narrower.", "Where a spin is spread over several atoms, as here, the gap in r²SCAN+U was mostly from a tenth to nearly all of HSE06's in our tests."]}, "run_times": {"this_calculation": ["r²SCAN+U single point, 12 runs (spin-polarised): from 15 s (24 atoms, 60 k-points) to 1.9 min (48 atoms, 54 k-points) on 16 vCPUs, summing to 9.8 min.", "r²SCAN+U single point (24 atoms, 60 k-points, spin-polarised): 76 s on 4 vCPUs (Intel Xeon).", "Together these used 2.7 vCPU-hours."]}}